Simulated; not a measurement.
{"material": "amorphous Ta₀.₉Pr₀.₁O₂.₄ on GaN", "family": "amorphous insulators on GaN and silicon carbide", "design": {"channel": "GaN", "host": "Ta", "guest": "Pr", "share": 0.1, "nitrogen": 0}, "what": "one cell of amorphous Ta₀.₉Pr₀.₁O₂.₄", "formula": "Pr3Ta27O72", "method": "Quenched from the melt with the learned potential PET-MAD, which also gave the vibrations, and relaxed with its cell in r²SCAN (our DFT code). The gap with vibrations is from one snapshot, so its difference from the gap at rest is noisy. A gap is at Γ. It passes over one filled level for every 20 anions, and up to as many empty ones that are spread over fewer than ten atoms. The optical permittivity is from r²SCAN in VASP.", "check_against_measurements": {"summary": "Barriers for holes were compared with 18 photoemission values from three groups, mostly of simple oxides on GaN. A change of insulator within one group's values was 0.63 eV off, against 1.03 eV for predicting no change, but among the metal oxides alone it was hardly better than predicting no change. Barriers for electrons failed the same check (1.6 eV off, no better than no change), and oxynitrides, the interface's own dipole and the other properties are unchecked.", "properties": {"barrier for holes": {"bar": "missed, with an error in a change of 0.63 eV, where 0.5 was allowed and predicting no change gives 1.03", "least_change_taken_as_resolved": "0.65 eV"}}, "failed": {"barrier for electrons": "an error in a change of 1.63 eV, against a bar of 0.50 and 1.60 for predicting no change"}}, "known_limit": "Against 12 measured cases on GaN and SiC, ten of this method's conduction edges were within about 0.8 eV, as often high as low. MgO's was about 3 eV too low, and that of an oxide of Al and Ti 1.5 eV too high. So a change in the barrier for electrons between insulators was no better than predicting none. Where our DFT code holds a lanthanide's 4f shell in the core, it uses pslibrary's PAW files with an added f projector. That projector was set by agreement with VASP, so a repeat in VASP isn't wholly independent.", "caveats": ["The learned potential treated Pr as La. DFT has Pr with its 4f shell in the core, so the edges leave out any 4f levels.", "By our own rule, a cell is partly crystallised if its cations' strongest Bragg peak is over half a perfect crystal's. Glassy ones have 0.15 to 0.4 of it, and some lie between.", "The hybrid's gaps of these glasses can miss those of real films by about 2 eV either way. Silica's is 9.9 eV against a measured 8.9 (Afanas'ev and Stesmans, 2000), and MgO's barriers on GaN are 2.3 eV for holes and 0.1 for electrons, against a measured 1.2 and 2.8 (Supardan and colleagues, 2019)."], "quench_ps": 14.1, "partly_crystallised": false, "density_g_cm3": 6.757, "optical_permittivity_zz": 3.804, "gap_ev": {"r2scan": 3.947, "hse06": 5.004, "dielectric_dependent_pbe0": 5.889, "dielectric_dependent_pbe0_with_vibrations": 5.456}, "cations": {"Pr": {"anions_around": 6.333, "median_bond_angstrom": 2.51}, "Ta": {"anions_around": 5.519, "median_bond_angstrom": 1.962}}, "largest_force_left_ev_angstrom": 0.032, "structure_from_learned_potential": {"lattice_angstrom": [[11.662, 0.0, 0.0], [0.0, 11.662, 0.0], [0.0, 0.0, 11.662]], "sites_fractional": [["Pr", 0.008, 0.7555, 0.4739], ["O", 0.9284, 0.4396, 0.9695], ["Ta", 0.2788, 0.7043, 0.886], ["O", 0.0038, 0.1961, 0.8972], ["Ta", 0.0207, 0.2996, 0.0136], ["O", 0.7932, 0.2524, 0.5289], ["O", 0.3935, 0.5677, 0.9783], ["Ta", 0.1912, 0.0826, 0.5662], ["O", 0.7867, 0.77, 0.5436], ["O", 0.5021, 0.9222, 0.9002], ["O", 0.3748, 0.7727, 0.0028], ["Ta", 0.6847, 0.147, 0.598], ["O", 0.514, 0.1334, 0.3054], ["O", 0.1538, 0.2513, 0.0927], ["O", 0.4396, 0.2954, 0.6846], ["Ta", 0.6296, 0.9146, 0.8086], ["Ta", 0.3539, 0.9367, 0.9969], ["Ta", 0.9339, 0.2671, 0.609], ["Pr", 0.6805, 0.5294, 0.4217], ["Ta", 0.9142, 0.9494, 0.1608], ["O", 0.5952, 0.9171, 0.3858], ["O", 0.1928, 0.9812, 0.4463], ["O", 0.7521, 0.3977, 0.1033], ["O", 0.1477, 0.8038, 0.3073], ["O", 0.7969, 0.8421, 0.1214], ["O", 0.9999, 0.3512, 0.4874], ["O", 0.6161, 0.0233, 0.696], ["O", 0.6924, 0.2912, 0.2844], ["O", 0.5478, 0.1804, 0.53], ["Ta", 0.027, 0.4767, 0.3823], ["O", 0.0502, 0.5826, 0.2382], ["O", 0.2903, 0.6534, 0.2149], ["Ta", 0.7463, 0.8796, 0.4341], ["Ta", 0.4529, 0.1793, 0.0112], ["O", 0.5821, 0.8761, 0.1606], ["O", 0.8466, 0.1442, 0.7224], ["O", 0.728, 0.6292, 0.059], ["Ta", 0.4308, 0.5815, 0.6473], ["Ta", 0.7639, 0.227, 0.1447], ["O", 0.3357, 0.0932, 0.9366], ["Ta", 0.5277, 0.2952, 0.2657], ["O", 0.9542, 0.3774, 0.7163], ["O", 0.9937, 0.9695, 0.8161], ["Ta", 0.5515, 0.3311, 0.7997], ["O", 0.7088, 0.7222, 0.3225], ["O", 0.9261, 0.2708, 0.1421], ["O", 0.3979, 0.3275, 0.9198], ["O", 0.7867, 0.1836, 0.9771], ["O", 0.4562, 0.0346, 0.101], ["Ta", 0.1958, 0.9625, 0.2765], ["O", 0.1343, 0.3726, 0.3023], ["O", 0.5931, 0.2254, 0.1097], ["O", 0.9397, 0.0166, 0.0229], ["O", 0.9431, 0.6615, 0.6576], ["O", 0.7996, 0.0763, 0.1982], ["Ta", 0.286, 0.4382, 0.9514], ["O", 0.7569, 0.0176, 0.5156], ["O", 0.3655, 0.3074, 0.3519], ["O", 0.075, 0.8747, 0.6089], ["Ta", 0.7684, 0.4937, 0.9813], ["Ta", 0.1271, 0.7005, 0.1698], ["O", 0.8214, 0.5914, 0.8356], ["O", 0.7357, 0.5361, 0.6098], ["O", 0.1697, 0.6575, 0.0118], ["O", 0.876, 0.5274, 0.3824], ["O", 0.2293, 0.1307, 0.2785], ["O", 0.7584, 0.9644, 0.8828], ["O", 0.2497, 0.8806, 0.8756], ["Ta", 0.1175, 0.8951, 0.7593], ["O", 0.3913, 0.2573, 0.1452], ["Ta", 0.2428, 0.28, 0.231], ["Pr", 0.029, 0.5412, 0.8063], ["O", 0.5309, 0.664, 0.1683], ["Ta", 0.6773, 0.7455, 0.1681], ["O", 0.1286, 0.7332, 0.7987], ["Ta", 0.4228, 0.3088, 0.5206], ["O", 0.2937, 0.198, 0.5344], ["O", 0.3707, 0.7048, 0.7429], ["O", 0.6503, 0.4241, 0.8993], ["Ta", 0.7867, 0.6581, 0.6896], ["O", 0.0497, 0.1486, 0.5937], ["O", 0.6698, 0.7699, 0.7503], ["Ta", 0.8743, 0.0885, 0.8783], ["O", 0.2437, 0.9321, 0.118], ["O", 0.0447, 0.0079, 0.2449], ["O", 0.5122, 0.4951, 0.7482], ["O", 0.2283, 0.0131, 0.7038], ["O", 0.3655, 0.9274, 0.3049], ["O", 0.3619, 0.46, 0.5592], ["O", 0.5569, 0.1894, 0.8879], ["Ta", 0.4055, 0.572, 0.1444], ["O", 0.2493, 0.5413, 0.8245], ["O", 0.4937, 0.4502, 0.2134], ["Ta", 0.5057, 0.9787, 0.2644], ["O", 0.2808, 0.4415, 0.1143], ["O", 0.0988, 0.5792, 0.4745], ["O", 0.0148, 0.808, 0.1303], ["O", 0.8772, 0.8849, 0.3457], ["O", 0.5314, 0.6337, 0.5429], ["O", 0.6644, 0.2755, 0.7074], ["O", 0.5475, 0.3731, 0.4293], ["O", 0.1329, 0.3935, 0.9243]]}, "structure_after_r2scan": {"lattice_angstrom": [[11.82, 0.269, 0.141], [0.269, 11.568, -0.027], [0.141, -0.027, 11.619]], "sites_fractional": [["Pr", 0.0101, 0.7673, 0.4792], ["O", 0.9262, 0.4444, 0.97], ["Ta", 0.2835, 0.6946, 0.8901], ["O", 0.0017, 0.1951, 0.9009], ["Ta", 0.0215, 0.3024, 0.0132], ["O", 0.7952, 0.256, 0.5318], ["O", 0.3912, 0.5575, 0.9672], ["Ta", 0.1973, 0.089, 0.5716], ["O", 0.7945, 0.7759, 0.5409], ["O", 0.5128, 0.9146, 0.9099], ["O", 0.3816, 0.7581, 0.0133], ["Ta", 0.6912, 0.1492, 0.5961], ["O", 0.5075, 0.1368, 0.3091], ["O", 0.1605, 0.2631, 0.0858], ["O", 0.4407, 0.2961, 0.6857], ["Ta", 0.6367, 0.9182, 0.8091], ["Ta", 0.3638, 0.9274, 0.0034], ["Ta", 0.9317, 0.2718, 0.6174], ["Pr", 0.6753, 0.5178, 0.4106], ["Ta", 0.9137, 0.9469, 0.1621], ["O", 0.5938, 0.9204, 0.3901], ["O", 0.1697, 0.9963, 0.4479], ["O", 0.7471, 0.3978, 0.0964], ["O", 0.1456, 0.8087, 0.3135], ["O", 0.795, 0.8429, 0.1304], ["O", 0.994, 0.3498, 0.4897], ["O", 0.6224, 0.0277, 0.6966], ["O", 0.684, 0.2999, 0.2805], ["O", 0.5559, 0.1859, 0.5297], ["Ta", 0.0125, 0.4719, 0.3798], ["O", 0.0534, 0.5878, 0.2441], ["O", 0.2965, 0.6611, 0.2207], ["Ta", 0.7468, 0.878, 0.428], ["Ta", 0.4541, 0.1729, 0.0105], ["O", 0.575, 0.8716, 0.1675], ["O", 0.8502, 0.1453, 0.7215], ["O", 0.7304, 0.6343, 0.0484], ["Ta", 0.4299, 0.581, 0.6408], ["Ta", 0.7609, 0.2298, 0.1427], ["O", 0.3436, 0.084, 0.9392], ["Ta", 0.5195, 0.2986, 0.2599], ["O", 0.9481, 0.3865, 0.7198], ["O", 0.0046, 0.9735, 0.8114], ["Ta", 0.5479, 0.3323, 0.8028], ["O", 0.7092, 0.719, 0.3237], ["O", 0.9232, 0.2687, 0.137], ["O", 0.3925, 0.3216, 0.9215], ["O", 0.7843, 0.1813, 0.9761], ["O", 0.4523, 0.0315, 0.1092], ["Ta", 0.1907, 0.9679, 0.279], ["O", 0.1231, 0.3708, 0.2985], ["O", 0.5919, 0.2193, 0.1106], ["O", 0.9358, 0.008, 0.0195], ["O", 0.9448, 0.672, 0.6655], ["O", 0.8012, 0.0792, 0.2005], ["Ta", 0.2761, 0.4335, 0.9582], ["O", 0.7604, 0.0181, 0.508], ["O", 0.3583, 0.3148, 0.3484], ["O", 0.1011, 0.8565, 0.6169], ["Ta", 0.7635, 0.4937, 0.9729], ["Ta", 0.1321, 0.7011, 0.1777], ["O", 0.8143, 0.5825, 0.8262], ["O", 0.7492, 0.5408, 0.5895], ["O", 0.1784, 0.6497, 0.0211], ["O", 0.8627, 0.5025, 0.3517], ["O", 0.2259, 0.1344, 0.2727], ["O", 0.7668, 0.9626, 0.8758], ["O", 0.2619, 0.8747, 0.883], ["Ta", 0.1326, 0.8927, 0.7649], ["O", 0.3902, 0.2571, 0.1422], ["Ta", 0.2434, 0.2857, 0.2305], ["Pr", 0.0268, 0.5477, 0.8112], ["O", 0.5393, 0.655, 0.1692], ["Ta", 0.6776, 0.7441, 0.1691], ["O", 0.1318, 0.7329, 0.8161], ["Ta", 0.4225, 0.3071, 0.5229], ["O", 0.3036, 0.1949, 0.5315], ["O", 0.3673, 0.7026, 0.7423], ["O", 0.6419, 0.4263, 0.8998], ["Ta", 0.7897, 0.6573, 0.6818], ["O", 0.0626, 0.1644, 0.6157], ["O", 0.6736, 0.7728, 0.744], ["Ta", 0.878, 0.086, 0.878], ["O", 0.2499, 0.9272, 0.1244], ["O", 0.0423, 0.0112, 0.239], ["O", 0.5156, 0.4945, 0.7382], ["O", 0.239, 0.0073, 0.7012], ["O", 0.3592, 0.9348, 0.3212], ["O", 0.3565, 0.4609, 0.5621], ["O", 0.5586, 0.1853, 0.8877], ["Ta", 0.4074, 0.5839, 0.1335], ["O", 0.2468, 0.5378, 0.8263], ["O", 0.4866, 0.4514, 0.2013], ["Ta", 0.497, 0.9806, 0.274], ["O", 0.2789, 0.4507, 0.1195], ["O", 0.0675, 0.579, 0.4768], ["O", 0.0188, 0.8075, 0.1309], ["O", 0.8806, 0.8813, 0.342], ["O", 0.5283, 0.6276, 0.5323], ["O", 0.6627, 0.2763, 0.7099], ["O", 0.5357, 0.3748, 0.4231], ["O", 0.1282, 0.3952, 0.9162]]}, "run_times": ["r²SCAN and HSE06 on the channel's crystal in our DFT code (4 atoms): 11 s on 16 vCPUs (Intel Xeon).", "melt, quench and vibrations of the glass with PET-MAD, 6 runs (102 atoms): 1,433 to 1,548 s each on 4 vCPUs (AMD EPYC).", "r²SCAN relaxation of the glass in our DFT code, 6 runs (102 atoms): 159 to 474 s each on 16 vCPUs (AMD EPYC, Intel Xeon).", "levels of the glass in our DFT code, once with HSE06 and twice with dielectric-dependent PBE0, 6 runs (102 atoms): 271 to 498 s each on 16 vCPUs (AMD EPYC).", "melt and quench of the insulator on the channel with PET-MAD, 10 runs (279 atoms): 609 to 1,985 s each on 16 vCPUs (AMD EPYC, Intel Xeon).", "r²SCAN relaxation of the stack in our DFT code, 10 runs (369 atoms): 540 to 1,091 s each on 16 vCPUs (AMD EPYC, Intel Xeon)."]}